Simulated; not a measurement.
{"formula": "BiGaTeO6", "space_group": "P312", "property": "shifts of the vibrations at Γ with pressure", "method": {"name": "harmonic modes at Γ, from force constants by perturbation theory in r²SCAN, in cells with 2% less and more volume, with the shape and atoms relaxed", "program": "The DFT code, with our own scripts for the modes and their slopes", "known_error": "In our tests on 14 insulators without moments, half of 62 measured slopes, all under 10 cm⁻¹ per GPa, were met within 0.4, and nine in ten within 1.1."}, "notes": ["A Grüneisen parameter is −d ln ν/d ln V, and a slope is that times the frequency over the bulk modulus, both at zero pressure and 0 K.", "In our tests, two codes' Grüneisen parameters differed by up to 0.15 for lines above 170 cm⁻¹, and mostly by up to 0.4 for those from 90 to 150, and none under 90 was compared. For a line near 90 cm⁻¹ that pressure softens fast, they were −5.9 and −4.4.", "Polar modes are taken at their transverse frequencies.", "The vibrations are calculated without spin–orbit coupling, which can shift them with such heavy atoms.", "The remaining notes are on the crystal's structure and ground state.", "With spin–orbit coupling a gap in r²SCAN is usually too narrow, so it needn't be nearer the real one than the gap without."], "structure": {"cell": {"a": 5.163, "c": 5.01}, "sites": [["Bi", "1a", 0, 0, 0], ["Ga", "1d", "1/3", "2/3", 0.5], ["Te", "1f", "2/3", "1/3", 0.5], ["O", "6l", 0.3741, 0.0073, 0.2854]], "relaxed_in": "r²SCAN", "starting_structure": "a calculated one from the Open Quantum Materials Database"}, "values": {"highest_mode_slope_cm-1_per_GPa": 4.6, "highest_mode_gruneisen_parameter": 0.95, "least_gruneisen_parameter_of_modes_from_50_cm-1": 0.2, "modes": [{"frequency_cm-1": 102, "symmetry": "E", "allowed_in": "Raman and infrared", "gruneisen_parameter": 4.8, "slope_cm-1_per_GPa": 3.3, "kinetic_energy_and_motion": "Bi 58%, Te 16%, O 16%"}, {"frequency_cm-1": 105, "symmetry": "A2", "allowed_in": "infrared", "gruneisen_parameter": 3.6, "slope_cm-1_per_GPa": 2.6, "kinetic_energy_and_motion": "Bi 55%, O 28%"}, {"frequency_cm-1": 153, "symmetry": "A2", "allowed_in": "infrared", "gruneisen_parameter": 0.2, "slope_cm-1_per_GPa": 0.2, "kinetic_energy_and_motion": "Ga 65%, Te 30%"}, {"frequency_cm-1": 229, "symmetry": "E", "allowed_in": "Raman and infrared", "gruneisen_parameter": 0.32, "slope_cm-1_per_GPa": 0.5, "kinetic_energy_and_motion": "O 90%"}, {"frequency_cm-1": 240, "symmetry": "A2", "allowed_in": "infrared", "gruneisen_parameter": 1.41, "slope_cm-1_per_GPa": 2.3, "kinetic_energy_and_motion": "O 95%"}, {"frequency_cm-1": 291, "symmetry": "E", "allowed_in": "Raman and infrared", "gruneisen_parameter": 0.55, "slope_cm-1_per_GPa": 1.1, "kinetic_energy_and_motion": "O 73%, Ga 27%"}, {"frequency_cm-1": 311, "symmetry": "E", "allowed_in": "Raman and infrared", "gruneisen_parameter": 1.19, "slope_cm-1_per_GPa": 2.5, "kinetic_energy_and_motion": "Ga 39%, O 37%, Te 24%"}, {"frequency_cm-1": 346, "symmetry": "A1", "allowed_in": "Raman", "gruneisen_parameter": 0.44, "slope_cm-1_per_GPa": 1.0, "kinetic_energy_and_motion": "O 100%"}, {"frequency_cm-1": 384, "symmetry": "E", "allowed_in": "Raman and infrared", "gruneisen_parameter": 1.13, "slope_cm-1_per_GPa": 3.0, "kinetic_energy_and_motion": "O 80%, Te 20%"}, {"frequency_cm-1": 439, "symmetry": "A2", "allowed_in": "infrared", "gruneisen_parameter": 1.01, "slope_cm-1_per_GPa": 3.0, "kinetic_energy_and_motion": "O 63%, Te 19%, Ga 17%; stretches Ga–O"}, {"frequency_cm-1": 499, "symmetry": "E", "allowed_in": "Raman and infrared", "gruneisen_parameter": 1.13, "slope_cm-1_per_GPa": 3.9, "kinetic_energy_and_motion": "O 90%; stretches Ga–O and Te–O"}, {"frequency_cm-1": 541, "symmetry": "E", "allowed_in": "Raman and infrared", "gruneisen_parameter": 0.92, "slope_cm-1_per_GPa": 3.4, "kinetic_energy_and_motion": "O 100%; stretches Te–O"}, {"frequency_cm-1": 601, "symmetry": "A1", "allowed_in": "Raman", "gruneisen_parameter": 1.04, "slope_cm-1_per_GPa": 4.3, "kinetic_energy_and_motion": "O 100%; stretches Ga–O"}, {"frequency_cm-1": 601, "symmetry": "A2", "allowed_in": "infrared", "gruneisen_parameter": 1.08, "slope_cm-1_per_GPa": 4.4, "kinetic_energy_and_motion": "O 90%; stretches Te–O"}, {"frequency_cm-1": 675, "symmetry": "E", "allowed_in": "Raman and infrared", "gruneisen_parameter": 1.12, "slope_cm-1_per_GPa": 5.1, "kinetic_energy_and_motion": "O 95%; stretches Te–O"}, {"frequency_cm-1": 705, "symmetry": "A1", "allowed_in": "Raman", "gruneisen_parameter": 0.95, "slope_cm-1_per_GPa": 4.6, "kinetic_energy_and_motion": "O 100%; stretches Te–O"}], "bulk_modulus_GPa": 147, "percent_change_of_axes_for_1_percent_of_volume": {"a": 0.23, "c": 0.54}}, "ground_state": {"method": "r²SCAN", "program": "dft", "energy_above_hull_meV_per_atom": 0, "magnetic_order": "none"}, "notes_on_the_results": {"notes": ["A separate calculation of its harmonic spectrum, by frozen waves, found no imaginary mode at its own wavevectors.", "The remaining notes are on the crystal's structure and ground state.", "Without spin–orbit coupling, a wide gap in r²SCAN of an oxide of Bi is typically within about 10% of the measured edge of absorption."]}, "run_times": {"this_property": ["r²SCAN relaxation in a fixed cell, 5 runs (9 atoms, 392 k-points): from 6 s (2 steps) to 11 s (4 steps) on 16 vCPUs (AMD EPYC), summing to 43 s.", "r²SCAN DFPT Γ-point phonons with their ground state, 3 runs (9 atoms, 96 k-points): 11 to 17 s each on 16 vCPUs (AMD EPYC), summing to 44 s.", "Together these used 23 vCPU-minutes."]}}